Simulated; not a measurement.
{"molecule": "Ti(OEt)3", "what": "The cross section and rate for the ionisation of triethoxotitanium by electrons, with its polarisability, in the gas", "formula": "C6H15O3Ti", "ligands": {"OEt": "ethoxo"}, "about": "Each species is calculated as one molecule in vacuum, in its lowest form found. Molecules are chosen to fill series, and some have never been made.", "series": ["The ions of M(OEt)3, in the gas", "The ions of TiX3, in the gas", "The ions of TiCl₃₋ₙ(OEt)ₙ, in the gas", "The ions of Ti(OEt)ₙ, in the gas"], "method": {"structure": "The lowest form found of the neutral, a doublet, from starts that the learned potential OrbMol-v2 proposed. It was relaxed in ωB97X-D3(BJ), in PySCF.", "cross_section": "The binary-encounter-Bethe (BEB) model of Kim and Rudd (Phys. Rev. A 50, 3954), a formula with no fitted constant, on the binding and kinetic energies of Hartree–Fock orbitals from PySCF 2.15.1. Those are in def2-TZVP. The level with the largest share (82%) of the orbital that ωB97X-D3(BJ)'s ion lacks is moved to ωB97M-V's vertical ionisation energy, as is any that lies above that, and the others keep Hartree–Fock's energies, which are often too deep. The rates depend strongly on those levels, so they're rougher than the peak. It's the total over all the ions that a collision gives, but leaves out excitation followed by autoionisation. Orbitals of like energies are listed together. Atoms beyond Ne have that basis uncontracted, and SBKJC core potentials, after Huo and Kim (Chem. Phys. Lett. 319, 576). Ionisation from those cores is left out.", "on_G₀W₀'s_levels": "The same sum, on ωB97X-D3(BJ)'s orbitals in that basis, with their binding energies from PySCF's G₀W₀ (density-fitted, by analytic continuation), and with no level moved. Each estimates a band of the photoelectron spectrum, without spin–orbit coupling, though beyond about 20 eV a real band often breaks up into satellites. Levels that DFT puts deeper than 40 eV only keep DFT's energies, and are marked so. A level's make-up is Löwdin's, in the free atoms' orbitals. Each spin has levels of its own, which only roughly stand for the ion's multiplets.", "dipole_and_polarisability": "ωB97M-V without its VV10 term, in PySCF, with all electrons in x2c-TZVPPall and diffuse functions. The polarisability is the electronic part alone, from the dipole in small static fields."}, "checks_against_measurements": ["On 1 measured peak cross section of a transition metal's compound, BEB on Hartree–Fock's levels is off by 0.30 Å² (2.0%), but that is too few to judge. BEB on G₀W₀'s levels is off by 9.7%.", "The rates, and the cross sections away from the peak, aren't checked.", "On 23 measured first photoelectron bands of transition metals' compounds (mostly closed shells), G₀W₀ is off by a mean of 0.25 eV (2.6%) and at most 0.7 eV, which passes the limit of 5% that was set beforehand. Their deeper levels aren't checked.", "On 16 measured polarisabilities (of hydrides, halides, three metallocenes and OsO4), ωB97M-V is off by a mean of 0.31 Å³ (3.6%), which passes the limit of 6% that was set beforehand, as do its trends. It had no case like this one, so this counts as unchecked."], "vertical_ionisation_energy_eV": {"ωB97M-V": 6.92, "PBE0-D3(BJ)": 6.73, "r²SCAN-D4": 6.45, "B2GP-PLYP-D3(BJ)": 6.48}, "Hartree–Fock_orbitals_[binding_eV,kinetic_eV,electrons]": [[10.7, 86.0, 1, "moved to the ionisation energy"], [11.2, 63.1, 1], [11.3, 56.1, 1], [11.5, 47.5, 4], [11.8, 48.6, 3], [12.0, 50.8, 3], [14.1, 33.6, 10], [14.4, 31.1, 2], [15.5, 44.4, 3], [15.8, 43.9, 3], [16.9, 44.1, 4], [17.2, 29.4, 6], [17.4, 44.3, 2], [22.4, 40.8, 6], [27.0, 40.4, 6], [35.3, 71.0, 6], [48.3, 66.5, 1], [49.9, 64.4, 2], [51.5, 65.3, 3], [79.6, 37.2, 1], [81.4, 37.2, 1], [305.9, 436.0, 12], [558.3, 794.4, 6]], "BEB_cross_section_Å²": {"8 eV": 0.0807, "10 eV": 0.232, "12 eV": 0.506, "15 eV": 2.23, "20 eV": 6.96, "30 eV": 14.6, "50 eV": 21.5, "70 eV": 23.5, "100 eV": 23.5, "200 eV": 19.3, "500 eV": 11.7, "1000 eV": 7.17}, "its_peak": {"eV": 83, "Å²": 23.7}, "BEB_rate_coefficient_for_Maxwellian_electrons_m³_per_s": {"kT = 2 eV": {"value": 4.8e-16, "with_the_methods'_highest_and_lowest_ionisation_energies": [4.8e-16, 5.7e-16]}, "kT = 3 eV": {"value": 3.6e-15, "with_the_methods'_highest_and_lowest_ionisation_energies": [3.6e-15, 3.9e-15]}, "kT = 5 eV": {"value": 2.5e-14, "with_the_methods'_highest_and_lowest_ionisation_energies": [2.5e-14, 2.6e-14]}, "kT = 10 eV": {"value": 1.4e-13, "with_the_methods'_highest_and_lowest_ionisation_energies": [1.4e-13, 1.5e-13]}}, "on_G₀W₀'s_levels": {"G₀W₀_levels_[binding_eV,kinetic_eV,electrons,make-up]": [[7.0, 86.3, 1, "76% Ti 3d"], [9.8, 60.7, 2, "75% O 2p"], [10.2, 51.6, 2, "67% O 2p"], [10.6, 53.3, 8, "57% O 2p"], [13.2, 33.8, 10, "47% C 2p, 35% H 1s"], [13.6, 32.0, 2, "50% C 2p, 37% H 1s"], [14.2, 43.5, 4, "56% C 2p, 29% O 2p"], [14.4, 43.1, 2, "50% C 2p, 32% O 2p"], [15.4, 46.1, 2, "38% C 2p, 37% O 2p"], [15.6, 45.3, 3, "38% O 2p, 36% C 2p"], [15.8, 43.3, 1, "37% C 2p, 37% O 2p"], [15.9, 28.8, 6, "58% C 2p, 24% H 1s"], [20.0, 42.5, 2, "31% H 1s, 31% C 2s"], [20.1, 42.2, 4, "31% C 2s, 30% H 1s"], [23.7, 42.1, 6, "50% C 2s, 26% H 1s"], [29.8, 70.7, 6, "62% O 2s"], [42.5, 65.7, 1, "100% Ti 3p", "DFT's"], [43.9, 64.4, 5, "96% Ti 3p", "DFT's"], [68.8, 36.8, 2, "97% Ti 3s", "DFT's"], [280.0, 435.5, 12, "99% C 1s", "DFT's"], [522.3, 793.8, 6, "100% O 1s", "DFT's"]], "BEB_cross_section_Å²": {"8 eV": 0.0707, "10 eV": 0.236, "12 eV": 1.21, "15 eV": 3.69, "20 eV": 9.51, "30 eV": 18.1, "50 eV": 25.5, "70 eV": 27.3, "100 eV": 27.0, "200 eV": 22.0, "500 eV": 13.1, "1000 eV": 8.03}, "its_peak": {"eV": 79, "Å²": 27.5}, "BEB_rate_coefficient_for_Maxwellian_electrons_m³_per_s": {"kT = 2 eV": 7.3e-16, "kT = 3 eV": 5.5e-15, "kT = 5 eV": 3.5e-14, "kT = 10 eV": 1.8e-13}, "agreement": "Its first level, at 7.01 eV, is 1% above ωB97M-V's vertical ionisation energy. Its peak is 16% above that on Hartree–Fock's levels, and its rate at kT = 3 eV is 50% above theirs."}, "in_ωB97M-V": {"dipole_moment_D": 0.7, "mean_polarisability_Å³": 19.4}, "atoms_in_ωB97X-D3(BJ)_Å": "Ti 0.000 0.000 0.000; C 0.117 2.529 -2.776; C -0.095 2.874 -1.309; O -0.079 1.727 -0.502; H 0.101 3.438 -3.399; H 1.088 2.027 -2.918; H -0.674 1.849 -3.132; H 0.694 3.567 -0.962; H -1.062 3.393 -1.174; C -0.166 -1.505 -3.663; C 0.054 -2.194 -2.323; O 0.025 -1.277 -1.265; H 0.615 -0.749 -3.842; H -1.144 -0.999 -3.681; H -0.139 -2.236 -4.487; H 1.028 -2.717 -2.320; H -0.724 -2.962 -2.157; C 0.323 1.148 3.568; C 0.193 -0.308 3.142; O 0.092 -0.432 1.750; H 1.222 1.602 3.121; H -0.553 1.728 3.237; H 0.401 1.230 4.665; H -0.701 -0.763 3.608; H 1.067 -0.888 3.492", "run_times": ["ωB97X-D3(BJ) relaxations of a neutral species, with its vibrations, and its single points in four functionals and with spin–orbit coupling, and its ions at that structure, its Hartree–Fock orbitals and its dipole in small fields, in PySCF (25 atoms): 2,014 s on 16 vCPUs (AMD EPYC).", "ωB97X-D3(BJ) single points of a neutral and its cation, with the neutral's Hartree–Fock orbitals and G0W0 levels, in PySCF (25 atoms): 438 s on 16 vCPUs (AMD EPYC)."]}